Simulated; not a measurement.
{"formula": "Li2Cr2O7·2H2O", "space_group": "Cc", "property": "refractive index and optical absorption", "method": {"name": "r²SCAN by independent particles, moved to HSE06's gap, without excitons, local fields, phonons or spin–orbit coupling", "program": "dft", "known_error": "In our tests on 54 crystals with direct gaps over 1.2 eV, it missed the refractive index measured below the gap by 3% on average, while Abbe numbers were about a quarter too high, and absorption near the edge was often only half the measured."}, "notes": ["The chromate ion also absorbs light below this gap, by an excitation within the ion, so the gap is no edge of absorption. The onsets and the Abbe number are then too high, and the index too low.", "The onsets share the error of HSE06's gap. We have no test on chromates, and in our tests on 35 oxides of other early transition metals with wide gaps, HSE06 lay 1.0 eV above the measured edge of absorption on average.", "Coordinates of k are in the reciprocal axes of the conventional cell.", "The remaining notes are on the crystal's structure and ground state.", "In a chromate or an alkali metal's vanadate, the gap in r²SCAN can be too wide, as four were by 15 to 23% in our tests."], "values": {"refractive_index_at_long_wavelengths": 1.83, "electronic_permittivity": 3.33, "refractive_index_at_589_nm": 1.89, "refractive_index_at_589_nm_by_polarisation": {"at 47° from c": 1.84, "along b": 1.89, "at 37° from a": 1.94}, "birefringence_at_long_wavelengths": 0.092, "birefringence_at_589_nm": 0.099, "abbe_number": 18, "onset_of_direct_absorption_at_1_per_μm_eV": 4.31, "onset_above_band_gap_eV": 0.02, "onset_of_direct_absorption_at_10_per_μm_eV": 4.39, "direct_absorption_at_589_nm_per_μm": 0, "efficiency_of_an_ideal_solar_cell_0.5_μm_thick_by_direct_absorption_percent": 0.0}, "structure": {"cell": {"a": 12.227, "b": 7.41, "c": 9.177, "beta": 100.2}, "sites": [["Li", "4a", 0, 0.0692, 0], ["Li", "4a", 0.2452, 0.4198, 0.2937], ["Cr", "4a", 0.1752, 0.1489, 0.7724], ["Cr", "4a", 0.3702, 0.186, 0.0387], ["O", "4a", 0.075, 0.193, 0.858], ["O", "4a", 0.1044, 0.3679, 0.3304], ["O", "4a", 0.1362, 0.0073, 0.6421], ["O", "4a", 0.2231, 0.332, 0.7093], ["O", "4a", 0.2859, 0.0546, 0.9002], ["O", "4a", 0.2959, 0.3084, 0.1269], ["O", "4a", 0.3472, 0.3191, 0.4765], ["O", "4a", 0.4504, 0.3164, 0.9617], ["O", "4a", 0.4404, 0.0419, 0.1448], ["H", "4a", 0.0462, 0.4384, 0.27], ["H", "4a", 0.0658, 0.2946, 0.3925], ["H", "4a", 0.3053, 0.3336, 0.5574], ["H", "4a", 0.3419, 0.1907, 0.4542]], "relaxed_in": "r²SCAN", "starting_structure": "a calculated one from the Materials Cloud three-dimensional crystals database, as copied in the data set Massive Atomic Diversity"}, "ground_state": {"method": "r²SCAN", "program": "dft", "energy_above_hull_meV_per_atom": 23, "magnetic_order": "none"}, "notes_on_the_results": {"notes": ["Every transition is moved up by 1.24 eV, which makes the least direct gap 4.31 eV, as in HSE06. That is also its band gap, to within 0.02 eV.", "The transition across r²SCAN's least direct gap, at a point near k = (0, 0.25, 0), is weak: its Kane energy 2|p|²/m is 0.02 eV, as a mean over polarisations. The first transition at that point whose mean Kane energy is 1 eV or more lies 2.82 eV higher. But absorption is strong just above that gap, so the transition across the least direct gap doesn't describe the edge.", "The polarisations' onsets lie close together: their spread, from where one reaches 1 per μm to where all do, is 0.01 eV.", "Up to 11 eV, the mean ε₂, smoothed by 0.1 eV, has 6 peaks, of which the lowest in energy and the most prominent are 4.2 at 4.7 eV, 4.5 at 5.1 eV, 3.7 at 7.0 eV and 3.9 at 8.4 eV.", "The remaining notes are on the crystal's structure and ground state.", "The crystal lies 23 meV per atom above another structure of this formula, one from the Materials Project in space group C2/c."]}, "run_times": {"this_property": ["HSE06 single point with band energies (34 atoms, 18 k-points, bands at 6 k-points): 39 s on 16 vCPUs (AMD EPYC).", "r²SCAN single point with independent-particle optics (34 atoms, 48 k-points, 24-point k-mesh for the optics, 205 bands, k·p interpolation between the k-points): 39 s on 16 vCPUs (AMD EPYC).", "r²SCAN single point with independent-particle optics (34 atoms, 48 k-points, 1 k-point for the optics, 71 empty bands): 28 s on 16 vCPUs (AMD EPYC).", "Together these used 28 vCPU-minutes."]}}